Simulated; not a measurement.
{"formula": "Zr6Rh5Ir", "space_group": "Immm", "property": "plasma frequency and Fermi velocity", "method": {"name": "r²SCAN", "program": "The DFT code and BoltzTraP2 26.3.1", "known_error": "In our tests on 28 metals, its plasma frequencies missed the measured ones by 13% in the median and were mostly too high, most of all in the magnets Fe and FeSn, at 1.7 and 2.6 times the measured."}, "notes": ["BoltzTraP2 interpolated the bands from 8410 irreducible k-points. The sums over the Fermi surface are at 300 K, without spin–orbit coupling. The plasma frequency is Drude's, unscreened. All electrons are taken to have one mean free path λ, which isn't calculated. Correlations that make electrons heavier are left out."], "values": {"plasma_frequency_eV": 4.5, "rms_fermi_velocity_1e5_m_per_s": 4.15, "resistivity_times_mean_free_path_1e-16_ohm_m2": 10.7, "lowest_plasma_frequency_eV": 3.87, "highest_plasma_frequency_eV": 5.26, "resistivity_times_mean_free_path_along_best_axis_1e-16_ohm_m2": 8.02, "resistivity_times_mean_free_path_along_worst_axis_1e-16_ohm_m2": 13.9}, "structure": {"cell": {"a": 4.604, "b": 6.577, "c": 14.057}, "sites": [["Zr", "4g", 0, 0.2544, 0], ["Zr", "8l", 0, 0.2466, 0.3351], ["Rh", "2b", 0, 0.5, 0.5], ["Rh", "4i", 0, 0, 0.1615], ["Rh", "4j", 0.5, 0, 0.3185], ["Ir", "2c", 0.5, 0.5, 0]], "relaxed_in": "r²SCAN", "starting_structure": "a calculated one from the Alexandria database"}, "ground_state": {"method": "r²SCAN", "program": "dft", "energy_above_hull_meV_per_atom": 80, "magnetic_order": "none"}, "notes_on_the_results": {"notes": ["The plasma frequency is 5.26 eV along b, 4.27 along c and 3.87 along a, with a root mean square of 4.50. On their own k-mesh, these sums have 0.80 states per eV and atom at the Fermi level.", "The resistivity times λ is 8.02 × 10⁻¹⁶ Ω m² along b, 11.9 along c and 13.9 along a, with a harmonic mean of 10.7."]}, "run_times": {"this_property": ["r²SCAN single point with band energies, 24 runs (12 atoms, 192 k-points): from 13 s (bands at 320 k-points) to 69 s (bands at 778 k-points) on 16 vCPUs, summing to 12 min.", "BoltzTraP2, band interpolation and Boltzmann transport, 5 runs (12 atoms): from 4 s (9 bands, 66 irreducible k-points) to 75 s (10 bands, 3,112 irreducible k-points) on 4 vCPUs (AMD EPYC), summing to 1.7 min.", "BoltzTraP2, band interpolation and Boltzmann transport (12 atoms, 10 bands, 8,410 irreducible k-points): 4.2 min on 32 vCPUs (AMD EPYC).", "Together these used 5.7 vCPU-hours."]}}